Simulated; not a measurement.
{"formula": "Li2Ti6O13", "space_group": "C2/m", "property": "point defect", "of": {"defect": "Nb on Ti's site", "site": ["Ti", "4i", 0.115, 0, 0.0939]}, "method": {"name": "HSE06 supercell at one k-point, with the atoms held where r²SCAN left them after a search in PBEsol, and corrected for its size", "program": "VASP 6.6.1, with our DFT code for the band gap and the permittivities, and pydefect 0.10.1 for the correction"}, "notes": ["Charges from +1 to −1 were calculated, in a supercell of 63 atoms whose images lie 9.5 Å apart. There, at one mean-value k-point, away from Γ, VASP relaxed twelve defect structures with PBEsol, and then, with r²SCAN, the best at each charge that the defect held. A relaxation stops, often at its first step in the second functional, once it is predicted to gain under 4 meV more in the first or 8 meV in the second, and that gain is counted. One that runs out of steps may have up to 50 meV left. The size correction (after Kumagai and Oba) uses a static permittivity of 15 to 43 by axis. Of three sites it is on the one that is lowest at a charge of +1, by 0.10 and 0.23 eV in PBEsol. Its other charges were started only there, and on another site its levels may differ.", "Only the nearest neighbours are listed, so longer bonds may be left out.", "In such a compound of Ti, HSE06's gap may be too wide as well as too narrow, and the levels' depths err with it.", "The remaining notes are on the crystal's structure and ground state.", "In a wide-gap oxide of Ti, V, Nb, Ta, Mo or W, the gap in r²SCAN is typically 0 to 15% below the measured edge of absorption, by our tests."], "caution": "Some of these results are doubtful; see the notes after them.", "values": {"host_band_gap_eV": 4.63, "stable_charges": null, "transition_levels": [{"charges": "+1/0", "above_valence_band_eV": null, "below_conduction_band_eV": null}]}, "structure": {"cell": {"a": 15.377, "b": 3.743, "c": 9.163, "beta": 99.5}, "sites": [["Li", "4i", 0.049, 0, 0.7527], ["Ti", "4i", 0.115, 0, 0.0939], ["Ti", "4i", 0.167, 0, 0.4354], ["Ti", "4i", 0.2295, 0, 0.7711], ["O", "2a", 0, 0, 0], ["O", "4i", 0.0736, 0, 0.2879], ["O", "4i", 0.1292, 0, 0.6129], ["O", "4i", 0.1584, 0, 0.9049], ["O", "4i", 0.2389, 0, 0.2432], ["O", "4i", 0.2958, 0, 0.5725], ["O", "4i", 0.3531, 0, 0.8878]], "relaxed_in": "r²SCAN", "starting_structure": "a measured one from the Crystallography Open Database"}, "ground_state": {"method": "r²SCAN", "program": "our DFT code", "energy_above_hull_meV_per_atom": 27, "magnetic_order": "none"}, "notes_on_the_results": {"notes": ["VASP then ran HSE06 on three of the defect's structures and on the perfect cell, with the atoms held. Those are the states that were stable in r²SCAN or might become so, with any other spin that lay lowest in PBEsol but that neither of the two could hold, and the hybrid hasn't tested any other charge. The valence-band top is the perfect cell's highest level, moved by r²SCAN's step from its k-point to the true top, and the gap of 4.6 eV is HSE06's by our DFT code.", "The study in r²SCAN has these doubts. An electron traps itself beside it by 0.48 eV, and in the perfect crystal by 0.43 eV, so the defect hardly binds it, and the energy and levels at a charge of 0 aren't counted. The hybrid ran only on its structures, so a level beside a charge of 0 isn't settled here either.", "As the Fermi level rises through the gap, the defect's charge seems to go from +1 to 0. (+1/0) isn't settled, and came out 4.18 eV above the valence-band top and 0.45 eV below the conduction-band bottom. No negative state was found to be stable in the gap (but no starting structure put a second electron into the first one's distortion).", "Counting from the valence-band top, the study from r²SCAN's energies, in the same gap, has (+1/0) at 4.15 eV. That study's energy at a charge of 0 isn't plain r²SCAN's, whose self-interaction tends to spread a carrier. The trapped electron's energy is taken from its orbital, as calculated in the same structure without that carrier. Not all of that study's levels are settled.", "At a charge of +1, it has 6 O at 1.86 to 2.20 Å, where Ti had 6 O at 1.83 to 2.15 Å. At a charge of 0, with one unpaired electron and 61% of the atoms' spin on one Ti, it has 6 O at 1.87 to 2.21 Å, where Ti had 6 O at 1.83 to 2.15 Å.", "At a charge of 0, HSE06 leaves a force of 1.3 eV/Å, net of any in the perfect cell, on an atom, so that state might gain up to some tenths of an eV by relaxing. With self-interaction taken out, the study in r²SCAN traps an electron 0.48 eV from the conduction-band bottom, at a charge of 0. Methods can differ by half an eV or more on such a carrier, even on one structure.", "Where Nb has a partly filled d or f shell, its levels are less sure, since its structures and spins come from semilocal functionals, and a hybrid too can misplace such a shell. At a charge of −1 the extra electrons spread widely from each of the search's usual starting structures that settled in PBEsol, whose conduction band lies too low. So four distorted starting structures were relaxed again at a k-point where that band lies 0.06 eV higher. None gave a settled structure with those electrons localised in the gap. A DX centre isn't ruled out."], "on_the_method": {"known_error": "Twenty donors' levels were 0.13 eV from measured ones on average, but the eight deeper than 0.1 eV were 0.3 off and the worst 1.2."}}, "run_times": {"this_property": ["Our DFT code, r²SCAN single point (21 atoms, 36 k-points): 12 s on 4 vCPUs (Intel Xeon).", "Our DFT code, HSE06 single point with band energies (21 atoms, 25 k-points, bands at 5 k-points): 92 s on 16 vCPUs (Intel Xeon).", "Our DFT code, r²SCAN single point with band energies (21 atoms, 80 k-points, bands at 4 k-points): 22 s on 4 vCPUs (Intel Xeon).", "Our DFT code, r²SCAN DFPT Γ-point phonons, permittivity and Born charges with their ground state (21 atoms, 36 k-points, further k-points of its own for the field's response): 48 s on 16 vCPUs (AMD EPYC).", "pydefect, finite-size charge corrections, 20 runs: 2 to 4 s each on 4 vCPUs, summing to 52 s.", "Its runs, timed or not, include those on the perfect crystal, and the semilocal search for the defect's structures."]}}